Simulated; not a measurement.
{"formula": "IrCuAl2", "space_group": "Cmme", "property": "Bader charges", "method": {"name": "r²SCAN, with Bader's analysis of the density", "program": "our DFT code", "known_error": "In our tests on over 100 crystals, our DFT code's and VASP's mean charges of an element differed by 0.01 e in the median, and by about 0.3 e at most, in perchlorates, where our DFT code's match a calculation with all the electrons."}, "notes": ["A Bader charge is not an oxidation state: in a salt it's usually smaller, and in an alloy it also counts how the atoms share the space.", "Our own script averages the atoms' charges, and gives any maximum of the density on a bond between two like atoms of a non-metal or metalloid to those atoms.", "Electrons between the atoms, as in an electride, count as an atom's unless the density has a maximum there.", "The values leave out spin–orbit coupling."], "structure": {"cell": {"a": 5.071, "b": 8.055, "c": 5.204}, "sites": [["Ir", "4g", 0, 0.25, 0.3195], ["Cu", "4a", 0.25, 0, 0], ["Al", "4b", 0.25, 0, 0.5], ["Al", "4g", 0, 0.25, 0.8279]], "relaxed_in": "r²SCAN", "starting_structure": "a calculated one from the Materials Project"}, "values": {"mean_charges_e": {"Ir": -3.47, "Cu": -0.64, "Al": 2.05}, "mean_basin_volumes_Å3": {"Ir": 28.2, "Cu": 14.3, "Al": 5.3}}, "ground_state": {"method": "r²SCAN", "program": "our DFT code", "energy_above_hull_meV_per_atom": 0, "magnetic_order": "none"}, "run_times": {"this_property": ["Our DFT code, r²SCAN single point with Bader charges (8 atoms, 864 k-points): 26 s on 4 vCPUs (AMD EPYC)."]}}